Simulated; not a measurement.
{"formula": "LiAg3Pd3O8", "space_group": "C2/m", "property": "relaxed structure and formation energy", "method": {"name": "r²SCAN", "program": "dft", "known_error": "On oxides and halides in our tests, it missed measured formation enthalpies by 0.07 eV per atom and volumes by 1% on average. Its competing phases and elements may have used any of our builds. Put on one zero, their energies agreed within 0.13 meV per atom in nine of ten, but about one magnetic run in fifty ended in another state."}, "notes": ["A learned potential took the relaxation's first steps, and DFT finished it. No distortion of lower symmetry was looked for, except any that an order of spins or orbitals brings, so the crystal may be unstable against one.", "The hull is built from a list of measured and predicted phases of these elements, in the same method. Most of those were relaxed by a learned potential and then loosely by DFT, which in a few left the potential's cell as it was.", "In our tests the cohesive energies of 22 transition metals missed by 0.4 eV per atom on average, and a compound carries its elements' errors in proportion.", "A label such as Ag1 counts that element's sites, in the structure's order.", "The formation energy is relative to bcc Li, fcc Ag, fcc Pd (ferromagnetic in r²SCAN, unlike the real metal; the moments lower that metal by about 10 meV per Pd atom) and O₂ molecules.", "Our list of phases has no other structure of this formula, so none was compared.", "r²SCAN puts Cu's and Ag's filled d levels too high, so such a compound's gap is typically 0.8 to 1.5 eV too narrow, and can close."], "caution": "Some of these results are doubtful; see the notes after them.", "structure": {"cell": {"a": 10.487, "b": 6.02, "c": 6.941, "beta": 116.85}, "sites": [["Li", "2a", 0, 0, 0], ["Ag", "2d", 0, 0.5, 0.5], ["Ag", "4f", 0.25, 0.25, 0.5], ["Pd", "2b", 0, 0.5, 0], ["Pd", "4e", 0.25, 0.25, 0], ["O", "4i", 0.1242, 0, 0.8291], ["O", "4i", 0.3827, 0, 0.1626], ["O", "8j", 0.1354, 0.2554, 0.1665]], "relaxed_in": "r²SCAN", "before_relaxation": {"source": "a calculated one from the Alexandria database", "space_group": "C2/m", "cell": {"a": 10.735, "b": 6.162, "c": 7.083, "beta": 117.73}, "sites": [["Li", "2a", 0, 0, 0], ["Ag", "2d", 0, 0.5, 0.5], ["Ag", "4f", 0.25, 0.25, 0.5], ["Pd", "2b", 0, 0.5, 0], ["Pd", "4e", 0.25, 0.25, 0], ["O", "4i", 0.1255, 0, 0.8345], ["O", "4i", 0.3841, 0, 0.1631], ["O", "8j", 0.1364, 0.2557, 0.1659]]}}, "values": {"formation_energy_eV_per_atom": -0.559, "energy_above_hull_meV_per_atom": 53, "cohesive_energy_eV_per_atom": 3.57, "band_gap_eV": 0.07, "gap_is_direct": false, "least_direct_gap_eV": 0.16, "density_g_per_cm3": 6.61, "volume_Å3_per_atom": 13.03, "magnetic_order": "none", "dimensions_of_bonding": 3, "is_polar": false, "nearest_neighbours_Å": {"Pd–O": 2.0, "Li–O": 2.06, "Ag–O": 2.07}, "neighbours": {"Li": "6 O (4 at 2.06 and 2 at 2.12 Å) [LiO₆ octahedron, angles 83 to 97°]", "Ag1 and Ag2": "2 O at 2.07 to 2.10 Å (180° apart) and 4 Ag at 3.01 to 3.02 Å", "Pd1 and Pd2": "6 O at 2.00 to 2.01 Å [PdO₆ octahedron, angles 82 to 98°]", "O1": "2 Pd at 2.00 Å and 1 Li at 2.12 Å", "O2": "3 Pd at 2.01 Å and 1 Ag at 2.10 Å", "O3": "2 Pd at 2.01 Å, 1 Li at 2.06 Å and 1 Ag at 2.07 Å"}, "shortest_distances_of_other_pairs_Å": {"Li–Pd": 3.01, "Pd–Pd": 3.01, "Ag–Pd": 3.47, "Li–Ag": 3.6}, "lowest_mixture_of_other_formulas": [{"formula": "LiAg4Pd3O8", "space_group": "R-3m", "share_of_atoms": 0.754, "formation_energy_eV_per_atom": -0.593, "structure_is_from": "Alexandria"}, {"formula": "AgPd3O6", "space_group": "Cmmm", "share_of_atoms": 0.114, "formation_energy_eV_per_atom": -0.489, "structure_is_from": "OQMD"}, {"formula": "Li4Pd5O12", "space_group": "C2/c", "share_of_atoms": 0.102, "formation_energy_eV_per_atom": -1.047, "structure_is_from": "our own calculations"}, {"formula": "O2", "space_group": "C2/m", "share_of_atoms": 0.029, "formation_energy_eV_per_atom": -0.028, "structure_is_from": "the Materials Project"}], "energy_above_that_mixture_meV_per_atom": 53}, "notes_on_the_results": {"notes": ["With a gap as narrow as this crystal's, r²SCAN can put the wrong valley lowest, as it does in Ge.", "Through its 6 O, Li shares edges with 6 Pd. Through its 6 O, each Pd shares edges with 2 Li and 4 Pd. That count leaves out Ag.", "No lower state came from starting with parallel or opposed spins.", "The band gap is indirect, from Γ to a point near k = (0.79, 0.01, −0.27). The least direct gap lies at a point near k = (0.75, 0, −0.27). Here k is in the reciprocal axes of the conventional cell."]}, "run_times": {"relaxation_and_ground_state": ["The learned potential PET-MAD, first guess at the structure, which DFT may not use (15 atoms): 13 s on 4 vCPUs (AMD EPYC).", "r²SCAN single point, 4 runs (15 atoms): from 12 s (60 k-points, light settings) to 33 s (180 k-points) on 4 vCPUs (Intel Xeon), summing to 83 s.", "r²SCAN single point, 2 runs (15 atoms): 9 s (6×6×6 k-mesh) and 9 s (60 k-points, spin-polarised, light settings) on 16 vCPUs (Intel Xeon).", "r²SCAN relaxation, 2 runs (15 atoms): 8 s (180 k-points, 2 steps) and 9 s (100 k-points, 6 steps) on 16 vCPUs (Intel Xeon).", "r²SCAN single point with band energies, 2 runs (15 atoms, 120 k-points): 8 s (bands at 40 k-points) and 14 s (bands at 165 k-points) on 16 vCPUs (Intel Xeon).", "r²SCAN single point with band energies (15 atoms, 120 k-points, bands at 30 k-points): 27 s on 4 vCPUs (Intel Xeon).", "Together these used 23 vCPU-minutes."]}}